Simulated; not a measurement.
{"formula": "Tl3TaSe2S2", "space_group": "Fmm2", "property": "relaxed structure and formation energy", "method": {"name": "r²SCAN+rVV10", "program": "our DFT code"}, "notes": ["The values with spin–orbit coupling rest on a further run, with no atom moved. All the others leave it out. In our tests on six compounds, our DFT code and VASP differed by 0.01 eV per atom on average in the coupling's effect on the formation energy.", "The hull is built from a list of measured and predicted phases of these elements, in the same method. Most of those were relaxed by a learned potential and then loosely by DFT, which in a few left the potential's cell as it was.", "In our tests the cohesive energies of 22 transition metals missed by 0.4 eV per atom on average, and a compound carries its elements' errors in proportion.", "Without spin–orbit coupling, which lowers free atoms of Tl, Pb, Bi and Po, the cohesive energy is too high.", "A label such as Tl1 counts that element's sites, in the structure's order.", "Our list of phases has no other structure of this formula, so none was compared.", "The gap in r²SCAN+rVV10 is typically 20 to 30% too narrow, by our tests.", "With spin–orbit coupling a gap in r²SCAN+rVV10 is usually too narrow, so it needn't be nearer the real one than the gap without."], "values": {"formation_energy_eV_per_atom": -0.736, "energy_above_hull_meV_per_atom": 0, "cohesive_energy_eV_per_atom": 4.11, "band_gap_eV": 2.21, "gap_is_direct": true, "least_direct_gap_eV": 2.21, "density_g_per_cm3": 7.2, "volume_Å3_per_atom": 29.31, "magnetic_order": "none", "formation_energy_with_spin_orbit_eV_per_atom": -0.679, "band_gap_with_spin_orbit_eV": 1.78, "least_direct_gap_with_spin_orbit_eV": 1.93, "dimensions_of_bonding": 3, "is_polar": true, "nearest_neighbours_Å": {"Ta–S": 2.26, "Ta–Se": 2.41, "Tl–S": 3.09}, "neighbours": {"Tl1": "2 S at 3.09 Å and 2 Se at 3.30 Å [TlS₂Se₂, with angles of 72, 75 and 130°; 2 more Se at 3.87 Å]", "Tl2": "2 S at 3.11 Å and 4 Se (2 at 3.26 and 2 at 3.54 Å)", "Ta": "2 S at 2.26 Å and 2 Se at 2.41 Å [TaS₂Se₂ tetrahedron]", "Se": "1 Ta at 2.41 Å and 5 Tl (2 at 3.26, 1 at 3.30 and 2 at 3.54 Å)", "S": "1 Ta at 2.26 Å and 3 Tl (1 at 3.09 and 2 at 3.11 Å)"}, "shortest_distances_of_other_pairs_Å": {"Tl–Ta": 3.84, "Tl–Tl": 3.9}, "lowest_mixture_of_other_formulas": [{"formula": "Tl3TaSeS3", "space_group": "R3m", "share_of_atoms": 0.5, "formation_energy_eV_per_atom": -0.764, "structure_is_from": "OQMD"}, {"formula": "Tl3TaSe3S", "space_group": "R3m", "share_of_atoms": 0.5, "formation_energy_eV_per_atom": -0.706, "structure_is_from": "OQMD"}], "energy_above_that_mixture_meV_per_atom": -1}, "structure": {"cell": {"a": 10.621, "b": 11.318, "c": 7.804}, "sites": [["Tl", "4a", 0, 0, 0], ["Tl", "8b", 0.25, 0.25, 0.0539], ["Ta", "4a", 0, 0, 0.5081], ["Se", "8c", 0, 0.1771, 0.3356], ["S", "8d", 0.1716, 0, 0.6799]], "relaxed_in": "r²SCAN+rVV10", "before_relaxation": {"source": "a calculated one from the Materials Project", "space_group": "Fmm2", "cell": {"a": 11.217, "b": 11.323, "c": 7.969}, "sites": [["Tl", "4a", 0, 0, 0], ["Tl", "8b", 0.25, 0.25, 0.0075], ["Ta", "4a", 0, 0, 0.5058], ["Se", "8c", 0, 0.1752, 0.3272], ["S", "8d", 0.1666, 0, 0.67]]}}, "notes_on_the_results": {"notes": ["DFT reaches this structure both by itself and after a learned potential has taken the relaxation's first steps. No distortion of lower symmetry was looked for, except any that an order of spins or orbitals brings, so the crystal may be unstable against one.", "Through its 2 Se and 2 S, Tl1 shares edges with 2 Ta, and corners with 12 Tl (Tl–Se/S–Tl 69 to 125°). Through its 4 Se and 2 S, Tl2 shares edges with 4 Tl and 2 Ta, and corners with 12 Tl (Tl–Se/S–Tl 69 to 151°) and 2 Ta. Through its 2 Se and 2 S, Ta shares edges with 6 Tl, and corners with 4 Tl.", "The formation energy is relative to hcp Tl, bcc Ta, trigonal Se and orthorhombic S₈.", "No moments survive from a start with parallel spins.", "The band gap is direct, at the zone-boundary point k = (1, 0, 0). The conduction bands are as low at the zone-boundary point k = (0.5, 0.5, 0.5), to within 0.01 eV. Here k is in the reciprocal axes of the conventional cell."], "on_the_method": {"known_error": "On compounds with a large volume per atom in our tests, it missed measured formation enthalpies by 0.06 eV per atom and volumes by 1.7% on average. Its competing phases and elements may have used any of our builds. Put on one zero, their energies agreed within 0.13 meV per atom in nine of ten, but about one magnetic run in fifty ended in another state."}}, "run_times": {"relaxation_and_ground_state": ["The learned potential PET-MAD, first guess at the structure, which DFT may not use (8 atoms): 9 s on 4 vCPUs (AMD EPYC).", "Our DFT code, r²SCAN+rVV10 single point, 3 runs (8 atoms): from 12 s (3×3×3 k-mesh) to 27 s (36 k-points, spin-polarised) on 4 vCPUs (Intel Xeon), summing to 60 s.", "Our DFT code, r²SCAN+rVV10 relaxation, 3 runs (8 atoms): from 20 s (3×3×3 k-mesh, 6 steps) to 50 s (36 k-points, 8 steps) on 4 vCPUs (Intel Xeon), summing to 90 s.", "Our DFT code, r²SCAN+rVV10 relaxation (8 atoms, 192 k-points, 4 steps): 22 s on 16 vCPUs (Intel Xeon).", "Our DFT code, r²SCAN+rVV10 single point with band energies, 2 runs (8 atoms, 36 k-points): 19 s (bands at 22 k-points) and 33 s (bands at 57 k-points) on 4 vCPUs (Intel Xeon).", "Our DFT code, r²SCAN+rVV10+SOC single point with band energies, 2 runs (8 atoms, 3×3×3 k-mesh): 11 s (with a search for the band edges over many further k-points) and 12 s (bands at 10 k-points) on 16 vCPUs (Intel Xeon).", "Together these used 26 vCPU-minutes."]}}